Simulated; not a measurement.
{"formula": "Hf2GaAl6", "space_group": "C2/m", "property": "plasma frequency and Fermi velocity", "method": {"name": "r²SCAN", "program": "The DFT code and BoltzTraP2 26.3.1", "known_error": "In our tests on 28 metals, its plasma frequencies missed the measured ones by 13% in the median and were mostly too high, most of all in the magnets Fe and FeSn, at 1.7 and 2.6 times the measured."}, "notes": ["BoltzTraP2 interpolated the bands from 1074 irreducible k-points. The sums over the Fermi surface are at 300 K, without spin–orbit coupling. The plasma frequency is Drude's, unscreened. All electrons are taken to have one mean free path λ, which isn't calculated. Correlations that make electrons heavier are left out."], "structure": {"cell": {"a": 13.084, "b": 3.991, "c": 6.339, "beta": 110.82}, "sites": [["Hf", "4i", 0.4457, 0, 0.686], ["Ga", "2a", 0, 0, 0], ["Al", "4i", 0.1065, 0, 0.6643], ["Al", "4i", 0.2223, 0, 0.3523], ["Al", "4i", 0.3268, 0, 0.9969]], "relaxed_in": "r²SCAN", "starting_structure": "a calculated one from the Alexandria database"}, "values": {"plasma_frequency_eV": 4.56, "rms_fermi_velocity_1e5_m_per_s": 6.9, "resistivity_times_mean_free_path_1e-16_ohm_m2": 17.2, "lowest_plasma_frequency_eV": 3.43, "highest_plasma_frequency_eV": 5.7, "resistivity_times_mean_free_path_along_best_axis_1e-16_ohm_m2": 11.6, "resistivity_times_mean_free_path_along_worst_axis_1e-16_ohm_m2": 27.9}, "ground_state": {"method": "r²SCAN", "program": "dft", "energy_above_hull_meV_per_atom": 109, "magnetic_order": "none"}, "notes_on_the_results": {"notes": ["The plasma frequency is 5.70 eV at 8° from [10−1], 4.25 along b and 3.43 at 29° from the normal to the ab plane, with a root mean square of 4.56. On their own k-mesh, these sums have 0.29 states per eV and atom at the Fermi level.", "The resistivity times λ is 11.6 × 10⁻¹⁶ Ω m² at 7° from [10−1], 19.3 along b and 27.9 at 28° from the normal to the ab plane, with a harmonic mean of 17.2."]}, "run_times": {"this_property": ["r²SCAN single point with band energies, 5 runs (9 atoms, 300 k-points): from 7 s (bands at 403 k-points) to 20 s (bands at 320 k-points) on 16 vCPUs, summing to 60 s.", "BoltzTraP2, band interpolation and Boltzmann transport, 3 runs (9 atoms): from 7 s (4 bands, 146 irreducible k-points) to 12 s (5 bands, 1,074 irreducible k-points) on 4 vCPUs (AMD EPYC), summing to 26 s.", "Together these used 18 vCPU-minutes."]}}